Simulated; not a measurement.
{"formula": "BaAuSF", "space_group": "Cmme", "property": "spin–orbit splittings at the band edges", "method": {"name": "r²SCAN with spin–orbit coupling", "program": "dft", "known_error": "In our tests on 11 semiconductors with no atom heavier than tellurium, r²SCAN's split-off energies were typically 5% under the measured ones (in Carrier and Wei, arXiv:cond-mat/0403409), while its gaps are usually too narrow, and its spin splittings have had only one test against measurement (Sakano et al., arXiv:1205.3005)."}, "notes": ["The bands, and so the gap, were made self-consistent with spin–orbit coupling, with no atom moved.", "The crystal has an inversion, which with time reversal keeps every level twofold, so no band's spins are split.", "Coordinates of k are in the reciprocal axes of the conventional cell.", "The remaining notes are on the crystal's structure and ground state.", "In our tests on compounds of Rh, Ir, Pd, Pt or Au with oxygen or a halogen, the gap in r²SCAN was typically 30 to 50% narrower than HSE06's, which may itself be too wide.", "With spin–orbit coupling a gap in r²SCAN is usually too narrow, so it needn't be nearer the real one than the gap without."], "values": {"r²SCAN_gap_without_the_coupling_eV": 1.93, "r²SCAN_gap_with_the_coupling_eV": 1.74, "valence_top_at": "zone-boundary point k = (0, 0, 0.5)", "conduction_bottom_at": "Γ", "valence_spin_splitting_meV": 0, "valence_spin_splitting_coefficient_α_eV_Å": 0, "conduction_spin_splitting_meV": 0, "conduction_spin_splitting_coefficient_α_eV_Å": 0}, "structure": {"cell": {"a": 6.247, "b": 6.217, "c": 9.185}, "sites": [["Ba", "4g", 0, 0.25, 0.3389], ["Au", "4e", 0.25, 0.25, 0], ["S", "4g", 0, 0.25, 0.8078], ["F", "4b", 0.25, 0, 0.5]], "relaxed_in": "r²SCAN", "starting_structure": "a guess, made by putting other elements into another crystal's structure, and relaxing or resizing it with learned potentials"}, "ground_state": {"method": "r²SCAN", "program": "dft", "energy_above_hull_meV_per_atom": 0, "magnetic_order": "none"}, "notes_on_the_results": {"notes": ["Without the coupling, the conduction edge at Γ has three levels within 952 meV. With it, the second pair of levels there lies 622 meV higher than the first, and the third 1.10 eV higher. The closest fit to one threefold level has a split-off energy of 507 meV. That doesn't count as a value, since levels so far apart may be unrelated, and fit by chance.", "Without the coupling, the valence edge isn't a threefold level that lies clear of the other bands, so it gets no split-off energy."]}, "run_times": {"this_property": ["r²SCAN+SOC single point with band energies (8 atoms, 48 k-points, with a search for the band edges over many further k-points): 9 s on 16 vCPUs (AMD EPYC)."]}}